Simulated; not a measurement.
{"formula": "GeAs2Te4", "space_group": "R-3m", "property": "core-level shift in X-ray photoemission", "of": {"line": "Ge 3d", "reference": "germanium, in space group 227"}, "method": {"name": "r²SCAN without spin–orbit coupling, with a core electron taken out of one atom in a supercell of 112 atoms, and the valence electrons relaxed (ΔSCF). Our own script subtracts the reference crystal's result", "program": "VASP 6.6.1, with our DFT code and pydefect 0.10.1 for a charged supercell's images", "known_error": "In our tests on 31 lines of mostly covalent crystals with a gap and no oxygen or halogen, it missed the measured shifts by 0.3 eV on average, usually too high, and by about 0.9 in diamond, AlN and ZnS, while in ionic oxides most shifts were about 1 eV too high."}, "notes": ["The hole leaves the supercell charged. The screening part includes a correction of +0.03 eV for its periodic images, with the electrons' permittivity of 46.1 to 75.2 that our DFT code gives in r²SCAN.", "Counted from the valence band's top, as the known error's measurements of such crystals are too, a shift tells as much of that top as of the atom's charge. Counted from the Fermi level, as most spectra are, the line would lie higher by up to that top's real distance from the conduction band. The top is r²SCAN's, whose error differs between kinds of state, so a small shift between two crystals with unlike tops may be the functional's.", "If the valence band's top is mainly of the p states of Te, spin–orbit coupling would raise it, and the shift with it, by tenths of an eV.", "The reference is counted from its valence band's top, so the shift is higher than it would be from its Fermi level, by up to its gap. The reference's hole is corrected for its periodic images, and that is subtracted with it.", "A positive shift is a higher binding energy than the reference's. The initial-state part is from the level's depth in the ground state, and the screening part is positive where the hole is screened less well than in the reference. Satellites, vibrations and surfaces are left out.", "The level's depth is from the crystal's own cell, and the screening part from two runs of the supercell with the same settings, with the hole and without. There the hole's atom is a species of its own, and the others may have softer PAW files.", "The reference was calculated at its measured structure.", "The remaining notes are on the crystal's structure and ground state.", "The ground state's two gaps alone don't show whether spin–orbit coupling has inverted the bands.", "With spin–orbit coupling a gap in r²SCAN+rVV10 is usually too narrow, unless the bands are inverted, so it needn't be nearer the real one than the gap without."], "caution": "The crystal's structure or ground state is in some doubt; see the notes after the results.", "structure": {"cell": {"a": 4.094, "c": 39.769}, "sites": [["Ge", "3a", 0, 0, 0], ["As", "6c", 0, 0, 0.4237], ["Te", "6c", 0, 0, 0.1295], ["Te", "6c", 0, 0, 0.2896]], "relaxed_in": "r²SCAN+rVV10", "starting_structure": "a calculated one from the Materials Project"}, "values": {"binding_energy_from_the_valence_band_top_eV": 29.65, "binding_energy_shift_eV": 0.29, "initial_state_part_eV": 0.43, "screening_part_eV": -0.14, "counted_from": "the valence band's top", "reference_counted_from": "the valence band's top"}, "ground_state": {"method": "r²SCAN+rVV10", "program": "our DFT code", "energy_above_hull_meV_per_atom": 22, "magnetic_order": "none"}, "notes_on_the_results": {"notes": ["The remaining notes are on the crystal's structure and ground state.", "In r²SCAN+rVV10, a gap as narrow as this crystal's is often half the real one, or less."]}, "run_times": {"this_property": ["Our DFT code, r²SCAN DFPT permittivity and Born charges with their ground state (7 atoms, 196 k-points, 1,323-point k-mesh for the density and further k-points of its own for the field's response): 3.5 min on 16 vCPUs (AMD EPYC).", "Our DFT code, r²SCAN DFPT permittivity and Born charges with their ground state (2 atoms, 9×9×9 k-mesh, further k-points of its own for the field's response): 6 s on 4 vCPUs (AMD EPYC).", "pydefect, image-charge correction, 2 runs: 1 to 3 s each on 4 vCPUs (AMD EPYC).", "Its runs, timed or not, include those on its reference."]}}